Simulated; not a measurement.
{"formula": "KNa2O(OH)", "space_group": "I4mm", "property": "electric field gradients and quadrupole couplings", "method": {"name": "r²SCAN", "program": "dft", "known_error": "In our tests on 74 crystals, 83 quadrupole couplings of various elements lay typically 10% from the measured ones, and within 25% four times in five, though small ones can be far off."}, "notes": ["The gradients are for atoms at rest. Vzz is the tensor's principal value of largest size. A coupling is the size of eQVzz/h, for the isotope's tabulated quadrupole moment Q (Stone, IAEA, INDC(NDS)-0833, 2021). A site's number counts its element's sites in the structure's order.", "Our tests had no ²H. Where water or a CH₃, NH₃ or NH₄ group turns, a measured coupling is an average, and can be far smaller.", "The remaining notes are on the crystal's structure and ground state.", "The gap in r²SCAN is typically 20 to 30% too narrow, by our tests."], "caution": "Some of these results are doubtful; see the notes after them.", "structure": {"cell": {"a": 3.901, "c": 10.448}, "sites": [["K", "2a", 0, 0, 0], ["Na", "4b", 0, 0.5, 0.2416], ["O", "2a", 0, 0, 0.364], ["O", "2a", 0, 0, 0.6302], ["H", "2a", 0, 0, 0.4601]], "relaxed_in": "r²SCAN", "starting_structure": "a calculated one, made by putting other elements into a structure from the Materials Project or the Crystallography Open Database and relaxing it with the learned potential PET-OMat"}, "values": {"sites": {"K": {"Vzz_1e21_V_per_m2": 2.97, "asymmetry": 0.0, "isotope": "39K", "quadrupole_coupling_size_MHz": 4.33, "highest_NQR_line_MHz": 2.16}, "Na": {"Vzz_1e21_V_per_m2": -1.26, "asymmetry": 0.81, "Vzz_axis": "at right angles to c", "isotope": "23Na", "quadrupole_coupling_size_MHz": 3.16, "highest_NQR_line_MHz": 1.74}, "O1": {"Vzz_1e21_V_per_m2": 9.62, "asymmetry": 0.0, "isotope": "17O", "quadrupole_coupling_size_MHz": 5.96, "highest_NQR_line_MHz": 1.79}, "O2": {"Vzz_1e21_V_per_m2": 1.25, "asymmetry": 0.0, "isotope": "17O", "quadrupole_coupling_size_MHz": 0.772, "highest_NQR_line_MHz": 0.231}, "H": {"Vzz_1e21_V_per_m2": 2.6, "asymmetry": 0.0, "isotope": "2H", "quadrupole_coupling_size_MHz": 0.18, "highest_NQR_line_MHz": 0.135}}}, "ground_state": {"method": "r²SCAN", "program": "dft", "energy_above_hull_meV_per_atom": 41, "magnetic_order": "none"}, "notes_on_the_results": {"notes": ["Where the asymmetry is near 1, Vzz's sign and axis say little."]}, "run_times": {"this_property": ["r²SCAN single point with electric field gradients (6 atoms, 512 k-points): 9 s on 4 vCPUs (Intel Xeon)."]}}